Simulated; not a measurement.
{"formula": "SrGaSbO", "space_group": "P6_3mc", "property": "band gap under pressure", "method": {"name": "r²SCAN, from cells of slightly less and more volume with the shape and atoms relaxed, at 0 K", "program": "dft", "known_error": "In our tests of r²SCAN on nine mostly stiff crystals without moments, the gap's dE/d ln V was on average 1.0 eV from the measured one and its dE/dP 7 meV per GPa, though a soft crystal's error per GPa can be many times that."}, "notes": ["The slopes leave out spin–orbit coupling, which can change them.", "The remaining notes are on the crystal's structure and ground state.", "The gap in r²SCAN is typically 20 to 30% too narrow, by our tests.", "With spin–orbit coupling a gap in r²SCAN is usually too narrow, so it needn't be nearer the real one than the gap without."], "caution": "Some of these results are doubtful; see the notes after them.", "values": {"gap_slope_with_pressure_meV_per_GPa": 2.7, "gap_slope_with_log_volume_eV": -0.14, "least_direct_gap_slope_with_log_volume_eV": -3.4, "hydrostatic_bulk_modulus_GPa": 51.0}, "structure": {"cell": {"a": 4.216, "c": 12.336}, "sites": [["Sr", "2b", "1/3", "2/3", 0], ["Ga", "2a", 0, 0, 0.2012], ["Sb", "2b", "1/3", "2/3", 0.2857], ["O", "2a", 0, 0, 0.0501]], "relaxed_in": "r²SCAN", "starting_structure": "a guess, made by putting other elements into another crystal's structure, and relaxing or resizing it with learned potentials"}, "ground_state": {"method": "r²SCAN", "program": "dft", "energy_above_hull_meV_per_atom": 7, "band_gap_eV": 1.4, "band_gap_with_spin_orbit_eV": 1.19, "magnetic_order": "none"}, "notes_on_the_results": {"notes": ["With 2% less and more volume (steps of 0.02 in ln V), and the shape and atoms relaxed, the pressure changes by +1.07 and −0.97 GPa, which is a bulk modulus of 51.0 GPa. Each 1% of volume changes a by 0.25% and c by 0.49%.", "The r²SCAN gap changes by +4 meV when squeezed and by −2 meV when stretched, so dE/d ln V is −0.14 eV and dE/dP is 2.7 meV per GPa.", "The least direct gap changes by +66 meV when squeezed and by −70 meV when stretched, so its dE/d ln V is −3.40 eV and its dE/dP is 66.7 meV per GPa.", "A slope of under 1 eV in the volume is within the method's error, so even its sign is unsure.", "The remaining notes are on the crystal's structure and ground state.", "The crystal lies 7 meV per atom above another structure of this formula, one from our own calculations in space group R3m."]}, "run_times": {"this_property": ["r²SCAN relaxation in a fixed cell, 5 runs (8 atoms, 243 k-points): from 19 s (2 steps) to 30 s (4 steps) on 4 vCPUs (AMD EPYC), summing to 2.0 min.", "r²SCAN single point with band energies, 3 runs (8 atoms, bands at 41 k-points): from 16 s to 17 s (both of those: 72 k-points) on 4 vCPUs (AMD EPYC), summing to 49 s.", "Together these used 11 vCPU-minutes."]}}